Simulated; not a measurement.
{"formula": "CaCu3Ru4O12", "space_group": "Im-3", "property": "pair of antisites", "of": {"defect": "Cu and Ru on each other's sites", "charge": 0}, "method": {"name": "r²SCAN supercell, relaxed in a fixed cell", "program": "dft", "known_error": "It wasn't checked against measurement; in our tests larger cells changed it by up to 0.52 eV, and may change it by more where the two atoms aren't neighbours or leave their sites."}, "notes": ["Two nearby atoms of unlike elements, from among Ca, Cu and Ru, were exchanged in a ferrimagnetic supercell of 80 atoms that repeats every 10.5 Å, and all atoms were relaxed in the fixed cell.", "The remaining notes are on the crystal's structure and ground state.", "r²SCAN binds monovalent Cu in oxides too weakly against divalent Cu and the metal, by about 0.1 eV for each Cu atom in our test against measurement. So it makes Cu₂O unstable against CuO and Cu, though the real one is stable.", "Without a U, r²SCAN can turn an insulating oxide or halide with moments into a metal.", "r²SCAN can give a metal moments that are too large, or that the real one lacks, and can choose the wrong order."], "caution": "The crystal's structure or ground state is in some doubt; see the notes after the results.", "structure": {"cell": {"a": 7.411}, "sites": [["Ca", "2a", 0, 0, 0], ["Cu", "6b", 0, 0.5, 0.5], ["Ru", "8c", 0.25, 0.25, 0.25], ["O", "24g", 0, 0.1724, 0.3082]], "relaxed_in": "r²SCAN", "starting_structure": "a measured one from the Crystallography Open Database"}, "values": {"energy_to_exchange_two_nearby_atoms_eV": 1.7}, "ground_state": {"method": "r²SCAN", "program": "dft", "energy_above_hull_meV_per_atom": 5, "magnetic_order": "ferrimagnetic"}, "notes_on_the_results": {"notes": ["The cheapest pair is Cu–Ru (3.21 Å), whose exchange takes 1.70 eV.", "The mean distance to the atoms that were nearest to each site goes from 1.91 to 1.97 Å with Ru on Cu's site (4 O) and from 1.99 to 2.05 Å with Cu on Ru's site (6 O). The distances that shorten by 0.4 Å or more, to under 3.6 Å, are 1 O–Ru from 2.81 to 2.19 Å, 1 O–Ru from 2.81 to 2.34 Å, 3 O–O from 3.90 to 3.36 Å and 1 O–O from 3.90 to 3.43 Å. One O atom moves by 0.6 Å.", "The exchanged atoms' moments: Ru −0.5 μB, against +0.9 on its own site; Cu +0.6 μB, against −0.4 on its own site. Each is counted in a sphere whose size follows the atom's shortest bond, so part of a change can come from that.", "A learned potential (PET-OMat) gave DFT its first guess, and found no other low minimum by pushing the atoms around this pair, leaving aside any in which it goes back. Further pairs were relaxed only with that potential, which puts Ca–Cu (3.71 Å) and Ca–Ru (3.21 Å) higher, though it can misrank them.", "The remaining notes are on the crystal's structure and ground state.", "The ground state leaves out spin–orbit coupling, which is strong on Ru, and can change or remove the moments, and with them the order and any gap."]}, "run_times": {"this_property": ["The learned potential PET-OMat, relaxations of a supercell with an antisite pair (80 atoms, 3 defect positions): 57 s on 16 vCPUs (Intel Xeon).", "r²SCAN relaxation in a fixed cell, 2 runs (80 atoms, 3×3×3 k-mesh, spin-polarised): 3.3 min (5 steps) and 6.4 min (6 steps) on 16 vCPUs (AMD EPYC).", "r²SCAN single point, 3 runs (80 atoms, 3×3×3 k-mesh, spin-polarised): 2.4 to 6.0 min each on 16 vCPUs (AMD EPYC), summing to 11 min.", "r²SCAN single point, 2 runs (20 atoms, spin-polarised): 8 s (108 k-points) and 51 s (864 k-points) on 4 vCPUs.", "r²SCAN single point (80 atoms, 6×6×6 k-mesh, spin-polarised): 8.8 min on 32 vCPUs (AMD EPYC).", "Together these used 10 vCPU-hours.", "Its runs, timed or not, include those on the perfect crystal."]}}